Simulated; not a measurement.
{"formula": "KVO3", "space_group": "Pbcm", "property": "the electronic and static permittivities, Born charges and optical vibrations at Γ", "method": {"name": "the dielectric response, starting from the crystal as relaxed in PBEsol", "program": "our DFT code", "run_in": "PBEsol", "as_run": ["Our DFT code calculated the response to a field and the vibrations at Γ by perturbation theory in PBEsol, for the relaxed crystal."], "by_quantity": ["birefringence: PBEsol, of the electrons alone, at long wavelengths; in size", "refractive index: PBEsol, of the electrons alone, at long wavelengths"], "in_general": "Perturbation theory gives the electronic permittivity and, except in most magnets, the Born charges. Where it can't take the ground state's functional, another stands in. Harmonic vibrations give the ions' part. Against measurements, r²SCAN's electronic permittivity was typically 5% off (HSE06's 2%), at worst 31% high or 66% low, and the top frequency 3%. Across 120 crystals, r²SCAN's static permittivity was typically 4% off below 20, and 21% above. Our DFT code gives the electrons' response and force constants. A repeat uses VASP. Our own scripts take slopes where runs give only forces or Berry phases, impose symmetry and sum rules, find the modes, and apply Gonze and Lee's formulas."}, "notes": ["Our DFT code calculated the response to a field and the vibrations at Γ by perturbation theory in PBEsol, for the relaxed crystal."], "caution": "Some of these results are doubtful; see the notes after them.", "structure": {"cell": {"a": 5.175, "b": 10.643, "c": 5.669}, "sites": [["K", "4d", 0.0627, 0.104, 0.25], ["V", "4d", 0.4765, 0.8392, 0.25], ["O", "4c", 0.4124, 0.25, 0], ["O", "4d", 0.1585, 0.8511, 0.25], ["O", "4d", 0.3926, 0.4791, 0.25]], "relaxed_in": "PBEsol", "starting_structure": "a measured one from the Crystallography Open Database"}, "values": {"electronic_permittivity": 3.34, "static_permittivity": null, "refractive_index": 1.828, "birefringence": 0.15, "lowest_optical_vibration_at_Γ_in_cm⁻¹": 32, "highest_vibration_at_Γ_without_the_longitudinal_shift_in_cm⁻¹": 983, "highest_vibration_at_Γ_with_the_longitudinal_shift_in_cm⁻¹": 1001}, "notes_on_the_results": {"notes": ["Electronic permittivity ε∞, with the ions held: 3.04 along a, 3.39 along b and 3.59 along c, with a mean of 3.34. Well below the gap and above the vibrations, the mean gives a refractive index of 1.828, and the birefringence is 0.150.", "Born charges in e, as means over directions: K +1.28 (principal values +1.10, +1.27 and +1.46), V +3.69 (principal values +2.87, +3.64 and +4.56), O1 −2.19 (principal values −4.91, −0.86 and −0.80), O2 −1.33 (principal values −2.39, −0.86 and −0.73), O3 −1.45 (principal values −2.78, −0.87 and −0.69).", "The static permittivity is too unsure to count as a result. It rests on a polar vibration so soft, at 32 cm⁻¹, that a small error in the forces would change it by more than a fifth. As calculated, the static permittivity would be 7.09 along a, 6.51 along b and 37.4 along c, with a mean of 17.0. The polar vibrations' mean frequency, weighted by what each adds and taken over inverse squares, is only roughly 37 cm⁻¹.", "Optical vibrations at Γ, without the longitudinal shift, run from 32 to 983 cm⁻¹, and number 57. The lowest one's kinetic energy is 56% K and 37% O, and the highest one's 75% O and 25% V. With the field that a long polar wave brings, the highest frequency in any direction is 1001 cm⁻¹, and that vibration's kinetic energy is 69% O and 31% V."], "on_the_method": {"caveats": ["The static permittivity is too unsure to count as a result. It rests on a polar vibration so soft, at 32 cm⁻¹, that a small error in the forces would change it by more than a fifth."]}}, "run_times": {"this_calculation": ["Our DFT code, PBEsol DFPT Γ-point phonons, permittivity and Born charges with their ground state (20 atoms, 36 k-points, further k-points of its own for the field's response): 32 s on 16 vCPUs (Intel Xeon)."]}}